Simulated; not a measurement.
{"property": "formation energy and charge levels of a defect in a 2D semiconductor or insulator", "host": "monolayer PdS₂ (pentagonal)", "formula": "PdS2", "defect": "the atoms of NH on a site of S", "symbol": "NH_S", "series": ["Groups on a site of S, in monolayer PdS₂, with what is put in changing", "Monolayers with NH on the site of an anion, with the host changing"], "method": "Plane-wave PAW DFT in our DFT code, on a free-standing monolayer that repeats only in its plane, with no symmetry and no vibrations. r²SCAN+rVV10 made 89 rough relaxations in a cell of 48 sites at one k-point, from different sites, remade bonds, random moves and net spins, and from the lowest neutral shapes among 120 relaxations in a learned potential. The search had no starts from the learned potential PET-MAD. In 3,051 other cases its starts gave a neutral form over 0.1 eV (4% of a typical gap) below the other first starts' in 1.0%, and such a form of another defect in 2.4%. That test covered only neutral states. r²SCAN+rVV10 relaxed the lowest few at each charge in the main cell of 72 sites at Γ, and HSE06, which has no dispersion here, relaxed the lowest few of those, and each charge's shape at the next. r²SCAN+rVV10 also tried HSE06's lowest. rev-vdW-DF2 relaxed only r²SCAN+rVV10's lowest, or failing that HSE06's. Each of these three functionals has its own lattice, which is held. Forces were brought under 0.025 eV/Å. The charges from −2 to +2 were tried. The screened hybrid is a single point on HSE06's structure. It is r²SCAN with a share of exact exchange that follows the sheet's calculated screening, from 7% at short range to 100% at long range. Spin–orbit coupling is only in the values that name it, which are single points with any moment along the normal. Each listed charge's lowest state in the main cell was tested by our DFT code's search for lower electronic states. A charged cell is corrected to a lone defect by our own form of the dielectric-slab correction (after Komsa and others, Phys. Rev. X 4, 031044), with r²SCAN+rVV10's static polarisabilities and the far atoms' potentials.", "lab_check_and_known_error": "This kind missed its lab check for levels, sites and ionisation energies, and passed it for the type of doping. The levels were measured by tunnelling in Mo and W dichalcogenides on substrates, while these sheets are free, and are themselves uncertain by 0.1 to 0.35 eV. With spin–orbit shifts added, HSE06's one-electron levels missed 21 measured depths by 0.30 eV on average (14% of the gap, against a mark of 10%), mostly by being shallower, and ordered 87% of clearly different pairs rightly. Its charge transition levels missed 12 by 0.29 eV (15%), the screened hybrid's by 0.27 (14%), and both ordered only 55% rightly. HSE06 had the measured type of doping in 24 of 26 cases, and the site, shape or spin in 10 of 14, some of them measured on thicker crystals, and two hosts' ionisation energies missed by 3% on average. Before doubtful measurements were set aside those were 25 of 29, 10 of 15 and, for three hosts, 6%. No formation energy was checked against a measurement. In r²SCAN+rVV10, and mostly in Mo and W dichalcogenides, a cell about twice as large moved formation energies and levels by 0.02 eV on average (under 1% of the mean energy or gap), though a shallow carrier's can move by 0.2. In that functional VASP repeated 49 formation energies to 0.02 eV on average (0.7% of their mean size), and 99 levels to under 0.01 eV (0.3% of the gap). In 59 cases from across this kind, a search with three times the starts found an HSE06 state that was over 0.1 eV lower (4% of a typical gap) at 10 of 195 charges, by up to 0.85 eV, though at none in a Mo or W dichalcogenide.", "definitions": "A defect counts as named while its guests stay near their sites and no other atom leaves its own by most of a bond. Other defects of the same atoms, such as swaps, weren't searched in full. Charge transition levels are thermodynamic, between the lowest shapes and spins found at each charge, and include the weakly screened energy of charging a sheet in vacuum. Of the band gaps, only the screened hybrid's and G₀W₀'s have that energy too, so a level just beyond another method's edge (a negative depth) can be inside a free sheet's gap. The screened hybrid's depths can be a few tenths of an eV too large, as its gap is mostly wider than G₀W₀'s and lacks spin–orbit coupling. A substrate or a dielectric would narrow the gap, and make donors and acceptors shallower. A carrier spreads over the cell if its mean weight on the outer half of the atoms is over 60% of that on all. A charge that is only such a carrier isn't counted, and a method that doesn't hold a charge has no value for its levels. A defect that is positive at mid-gap acts as a donor, and one that is negative as an acceptor, while a neutral one may still be a deep trap. There two charges are given where a level lies within 0.1 eV, and a neutral defect's spread carrier counts as given up. The screening length is 2π times the in-plane polarisability. One-electron levels are Kohn–Sham eigenvalues above that method's valence band, aligned by the far atoms with no charge correction. They're among the ten bands on either side of the last filled one, less those that spread over the cell. Without spin or spin–orbit coupling each holds two electrons. HSE06's solid reservoirs have r²SCAN+rVV10's cells, which are scaled to its own minimum unless they hold layers, chains or molecules. In a limit that is rich in one of the host's elements, the monolayer sets the other's, and no further compound is considered. A method in which the monolayer is unstable against its elements has no such limits. Heights count from the bent sheet, and nearest atoms are in Å from the defect's middle, with z along the normal. Moments are Hirshfeld's. A small v is a vacancy.", "notes": ["HSE06 suits metals poorly, so its formation energies that rest on metallic Pd are less sure, though the levels don't rest on that. In HSE06, r²SCAN+rVV10 and rev-vdW-DF2 that metal has a cohesion of about 3.0, 4.4 and 4.0 eV an atom.", "At the charge +2, r²SCAN+rVV10 didn't hold a further hole at the defect.", "In r²SCAN+rVV10 the level to the charge +1 lies well inside the valence band, and isn't listed.", "At the charge -1, r²SCAN+rVV10 didn't hold a further electron at the defect.", "At the charge -2, r²SCAN+rVV10 didn't hold a further electron at the defect."], "host_values": {"lattice_constants_Å": {"HSE06": [5.427, 5.524], "r²SCAN+rVV10": [5.407, 5.526], "rev-vdW-DF2": [5.435, 5.551]}, "bonds_in_HSE06_Å": {"S–S": [2.08], "Pd–S": [2.31, 2.32]}, "band_gap_eV": {"HSE06": 2.19, "screened hybrid": 2.76, "r²SCAN+rVV10": 1.44, "rev-vdW-DF2": 1.3, "r²SCAN+rVV10 with spin–orbit coupling": 1.41, "G₀W₀ from r²SCAN, on HSE06's structure": 2.49}, "valence_band_from_the_vacuum_eV": {"HSE06": -6.2, "screened hybrid": -6.53, "r²SCAN+rVV10": -5.75, "rev-vdW-DF2": -5.78, "r²SCAN+rVV10 with spin–orbit coupling": -5.75}, "static_screening_length_in_r²SCAN+rVV10_Å": 24.8, "formation_energy_eV_per_formula_unit": {"HSE06": -1.29, "r²SCAN+rVV10": -0.65, "rev-vdW-DF2": -0.58}}, "formation_energy_when_neutral_eV": {"from N₂ gas, H₂ gas and α-S": {"HSE06": 1.01, "r²SCAN+rVV10": 0.82, "rev-vdW-DF2": 0.84}, "on the two limits": "They are lower bounds, since a guest's own compounds with the host's elements may form first, which can raise them by several eV.", "S-rich, with N from N₂ gas and H from H₂ gas": {"HSE06": 1.01, "r²SCAN+rVV10": 0.82, "rev-vdW-DF2": 0.84}, "Pd-rich, with N from N₂ gas and H from H₂ gas": {"HSE06": 0.37, "r²SCAN+rVV10": 0.49, "rev-vdW-DF2": 0.54}}, "charge_with_the_Fermi_level_at_mid_gap": {"HSE06": "0", "screened hybrid": "0", "r²SCAN+rVV10": "0", "rev-vdW-DF2": "0"}, "charges_stable_within_the_gap": {"HSE06": [0], "screened hybrid": [0]}, "charge_transition_levels": [], "agreement_of_the_methods": "HSE06, r²SCAN+rVV10 and rev-vdW-DF2 agree on the sign of the formation energy from the elements, and span 0.19 eV, or 19% of the largest. HSE06, screened hybrid, r²SCAN+rVV10 and rev-vdW-DF2 agree on its charge at mid-gap.", "states": [{"charge": 0, "method": "HSE06", "net_spin_μB": 0, "structure": "One N lies 0.40 Å inwards from a site of S, with 1 H at 1.02 Å, 1 S at 1.75 Å and 2 Pd at 2.15 Å. One H lies 0.59 Å outwards and 0.15 Å sideways from a site of S, with 1 N at 1.02 Å.", "Bader_charges_e": ["N -1.05", "H +0.39"], "one_electron_levels_in_the_gap_eV": {"HSE06": [], "r²SCAN+rVV10 with spin–orbit coupling": []}, "nearest_atoms": ["N 0.07 -0.05 0.18", "H -0.07 0.05 1.19", "S -1.00 1.08 -0.60", "Pd 2.11 0.54 -0.13", "Pd -0.50 -2.10 -0.12", "S 1.62 2.66 0.64", "S 1.62 -2.75 0.53", "S 2.75 -1.59 -0.77", "S -2.68 -1.57 -0.69", "Pd -3.19 0.55 0.01", "Pd -0.50 3.27 0.01"]}], "lowest_neutral_shapes_of_the_search": [{"method": "r²SCAN+rVV10, roughly, in the small cell", "above_the_lowest_eV": 0.0, "net_spin_μB": 0, "structure": "One N lies 0.43 Å inwards from a site of S, with 1 H at 1.02 Å, 1 S at 1.76 Å and 2 Pd at 2.16 Å. One H lies 0.57 Å outwards and 0.15 Å sideways from a site of S, with 1 N at 1.02 Å."}, {"method": "r²SCAN+rVV10, roughly, in the small cell", "above_the_lowest_eV": 0.37, "net_spin_μB": 0, "structure": "One N lies 1.22 Å inwards and 0.08 Å sideways from a site of S, with 1 H at 1.02 Å, 1 S at 1.77 Å and 2 Pd at 2.14 and 2.16 Å. One H lies 2.21 Å inwards and 0.34 Å sideways from a site of S, with 1 N at 1.02 Å. The sheet bends by 0.3 Å across the cell."}, {"method": "r²SCAN+rVV10, roughly, in the small cell", "above_the_lowest_eV": 1.35, "net_spin_μB": 0, "structure": "One S lies 0.06 Å outwards and 0.95 Å sideways from a site of S, with 1 N at 1.70 Å and 2 Pd at 2.36 and 2.39 Å. From it, that site's other neighbours are 1 Pd at 3.32 Å. One N lies 0.30 Å inwards and 1.13 Å sideways from a site of S, with 1 H at 1.02 Å, 1 S at 1.70 Å and 2 Pd at 2.18 and 2.20 Å. From it, that site's other neighbours are 1 Pd at 3.43 Å. One H lies 0.67 Å outwards and 0.84 Å sideways from a site of S, with 1 N at 1.02 Å. Those two sites are 2.10 Å apart. The sheet bends by 0.4 Å across the cell."}, {"method": "r²SCAN+rVV10, roughly, in the small cell", "above_the_lowest_eV": 1.43, "net_spin_μB": 0, "structure": "One N lies 0.61 Å inwards and 0.06 Å sideways from a site of S, with 1 S at 1.60 Å and 2 Pd at 2.10 and 2.12 Å. One H lies 1.18 Å beyond the sheet's outer plane of atoms, in line with a site of S along the normal, with 1 S at 1.38 Å."}], "run_times": ["r²SCAN+rVV10 single point in our DFT code (48 atoms): 17 s on 4 vCPUs (AMD EPYC).", "r²SCAN+rVV10 rough relaxations of the search, up to eight in turn, in our DFT code, 14 runs (49 atoms): 191 to 1,859 s each on 4 vCPUs (AMD EPYC 9755).", "relaxations with a learned potential, and not DFT (49 atoms): 7 s on one shared H100.", "r²SCAN+rVV10 single point in our DFT code, 3 runs (72 to 73 atoms): 37 to 75 s each on 16 vCPUs (AMD EPYC, AMD EPYC 9755, Intel Xeon).", "r²SCAN+rVV10 relaxation in our DFT code, 10 runs (73 atoms): 88 to 400 s each on 16 vCPUs (AMD EPYC 9755, Intel Xeon 6975P-C).", "HSE06 single point in our DFT code (72 atoms): 9 s on one H200.", "HSE06 relaxation in our DFT code (73 atoms): 13 s on one H100.", "HSE06 search for a lower electronic state in our DFT code (73 atoms): 50 s on one H100.", "r²SCAN+rVV10 search for a lower electronic state in our DFT code (73 atoms): 250 s on 16 vCPUs (AMD EPYC 9755).", "screened hybrid single point in our DFT code (72 atoms): 21 s on one H200.", "screened hybrid single point with a search for a lower electronic state in our DFT code (73 atoms): 35 s on one H100.", "rev-vdW-DF2 single point in our DFT code (72 atoms): 27 s on 16 vCPUs (Intel Xeon).", "rev-vdW-DF2 relaxation with a search for a lower electronic state in our DFT code (73 atoms): 100 s on 16 vCPUs (AMD EPYC 9755).", "r²SCAN+rVV10 spin–orbit single point in our DFT code (72 atoms): 13 s on one H200.", "r²SCAN+rVV10 spin–orbit single point with a search for a lower electronic state in our DFT code (73 atoms): 15 s on one H100."]}